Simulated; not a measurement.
{"formula": "C12H14Br2SiZr", "space_group": "C2/c", "property": "spin–orbit splittings at the band edges", "method": {"name": "r²SCAN with spin–orbit coupling", "program": "dft", "known_error": "In our tests on 11 semiconductors with no atom heavier than tellurium, r²SCAN's split-off energies were typically 5% under the measured ones (in Carrier and Wei, arXiv:cond-mat/0403409), while its gaps are usually too narrow, and its spin splittings have had only one test against measurement (Sakano et al., arXiv:1205.3005)."}, "notes": ["The bands, and so the gap, were made self-consistent with spin–orbit coupling, with no atom moved.", "The crystal has an inversion, which with time reversal keeps every level twofold, so no band's spins are split.", "Coordinates of k are in the reciprocal axes of the conventional cell.", "The remaining notes are on the crystal's structure and ground state.", "In a crystal of molecules, the gap in r²SCAN+rVV10 was typically 35 to 45% narrower than by G₀W₀ in our tests."], "values": {"r²SCAN_gap_without_the_coupling_eV": 2.79, "r²SCAN_gap_with_the_coupling_eV": 2.79, "valence_top_at": "Γ", "conduction_bottom_at": "zone-boundary point k = (1, 0, 0)", "valence_spin_splitting_meV": 0, "valence_spin_splitting_coefficient_α_eV_Å": 0, "conduction_spin_splitting_meV": 0, "conduction_spin_splitting_coefficient_α_eV_Å": 0}, "structure": {"cell": {"a": 13.484, "b": 10.039, "c": 10.999, "beta": 112.32}, "sites": [["Zr", "4e", 0, 0.1797, 0.25], ["Si", "4e", 0, 0.5142, 0.25], ["C", "8f", 0.0091, 0.3863, 0.1305], ["C", "8f", 0.0375, 0.1948, 0.4965], ["C", "8f", 0.0745, 0.1956, 0.0684], ["C", "8f", 0.0783, 0.3103, 0.4568], ["C", "8f", 0.1034, 0.3113, 0.1481], ["C", "8f", 0.1264, 0.3891, 0.8178], ["H", "8f", 0.0841, 0.1194, 0.5642], ["H", "8f", 0.1289, 0.1211, 0.0592], ["H", "8f", 0.1253, 0.3189, 0.8931], ["H", "8f", 0.1395, 0.3333, 0.7399], ["H", "8f", 0.1621, 0.3373, 0.4891], ["H", "8f", 0.1842, 0.3387, 0.211], ["H", "8f", 0.1946, 0.4559, 0.8624], ["Br", "8f", 0.1584, 0.0107, 0.3387]], "relaxed_in": "r²SCAN+rVV10", "starting_structure": "a measured one from the Crystallography Open Database"}, "ground_state": {"method": "r²SCAN+rVV10", "program": "dft", "energy_above_hull_meV_per_atom": 107, "magnetic_order": "none"}, "notes_on_the_results": {"notes": ["Without the coupling, neither edge is a threefold level that lies clear of the other bands, so no split-off energy is given."]}, "run_times": {"this_property": ["r²SCAN single point, 2 runs (60 atoms): 6 s (60 k-points) and 15 s (18 k-points) on 16 vCPUs (AMD EPYC).", "r²SCAN single point with band energies, 2 runs (60 atoms, 18 k-points): 5 s (bands at 10 k-points) and 10 s (bands at 51 k-points) on 16 vCPUs (AMD EPYC).", "r²SCAN+SOC single point with band energies (60 atoms, 18 k-points, with a search for the band edges over many further k-points): 19 s on 16 vCPUs (Intel Xeon).", "Together these used 15 vCPU-minutes."]}}